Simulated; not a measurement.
{"formula": "YbCuSb", "space_group": "P6_3/mmc", "property": "Seebeck coefficient against doping and temperature", "of": {"carriers": "holes"}, "method": {"name": "Boltzmann equation at a constant relaxation time, on HSE06's bands with spin–orbit coupling, as our own script fitted them to its levels and r²SCAN's", "program": "The DFT code and BoltzTraP2 26.3.1", "known_error": "In our tests on five undoped semimetals at 300 K, it had the wrong sign in two, and missed the measured coefficients by 8 to 79 μV/K, while it gave another, Fe₂VAl, a false gap of about 1 eV. In later tests with the DFT code on ScAs and WSi₂, whose bands overlap by over 1 eV, it had the right signs, and missed their small coefficients by up to 7 μV/K. Our only test on a doped crystal whose bands overlap by over 0.1 eV in r²SCAN was Cu₃SbSe₄, which is really a semiconductor, and there it missed measured coefficients by up to 370 μV/K."}, "notes": ["BoltzTraP2 interpolated the bands from 653 k-points that symmetry leaves distinct, and misses further points near the edges by about 2 meV.", "Each mass is that of one parabolic band with as many holes and the same conductivity or Seebeck coefficient. Those are of the holes alone, and count the undoped crystal's own among them. The Seebeck mass is null where no such band was found.", "The values without an axis are for grains of all orientations side by side.", "While one sign of carrier conducts, the coefficient depends on how the relaxation time changes with energy, and not on its length. The second set of values has scattering in proportion to the density of states, which in doped crystals missed measurements by more, nearly always falling short, and sometimes had the wrong sign. Among undoped semimetals it had the measured sign in CoSi, NbP, NbAs, TaAs and ScAs, but on r²SCAN's bands not in Fe₂VAl.", "Doping only moves the Fermi level in the static crystal's bands, which is crude at 10²¹ per cm³. Phonon drag and polarons are left out, and whether the crystal can be so doped or so heated isn't calculated.", "The remaining notes are on the crystal's structure and ground state.", "r²SCAN binds trivalent Yb too weakly, by about 0.6 eV for each Yb atom beyond its usual error, and divalent YbCl₂ by 0.4, in our tests against measurement."], "caution": "Some of these results are doubtful; see the notes after them.", "structure": {"cell": {"a": 4.425, "c": 7.894}, "sites": [["Yb", "2a", 0, 0, 0], ["Cu", "2c", "1/3", "2/3", 0.25], ["Sb", "2d", "1/3", "2/3", 0.75]], "relaxed_in": "r²SCAN", "starting_structure": "a calculated one from the Materials Project"}, "values": {"seebeck_coefficient_microvolt_per_K": null}, "ground_state": {"method": "r²SCAN", "program": "dft", "energy_above_hull_meV_per_atom": 0, "magnetic_order": "none"}, "notes_on_the_results": {"notes": ["The fit to HSE06's levels misses by more than our check allows. So the figures are only a guide, and aren't counted as this crystal's values.", "The bands are r²SCAN's, corrected by a fit to HSE06's own levels at 62 k-points. Near the edges the fit misses a point that is left out of it by about 38 meV, on average.", "The bands have an overlap of 0.46 eV, against an overlap of 0.54 eV in r²SCAN with spin–orbit coupling. A narrow gap or an overlap can change much with the method, and these results with it. HSE06 was made self-consistent on a thin k-mesh, which can widen a narrow gap by about 0.05 eV. HSE06 places f bands only roughly, so these results would be unreliable if the narrow f bands of Yb lay near a band edge, which this calculation doesn't tell.", "Within 0.3 eV of their top, the valence bands have maxima at Γ (one valley). Near the valence band's top the fit misses one of HSE06's own levels by 71 meV, so a valley there may be only the fit's, and the holes' masses and coefficients may be well off.", "If the real crystal has a gap, even HSE06 may leave it too narrow or closed, since the structure was relaxed without one, which can move the bonds that set it.", "The undoped crystal's own electrons and holes change the coefficient by 10 μV/K or more up to 10²⁰ per cm³ at 300 K, up to 10²⁰ at 600 K and up to 10²⁰ at 900 K, and the second set's often at heavier doping and lower temperature too. Those values, of which some even have their sign reversed, hang on the overlap, and on giving electrons and holes the same relaxation time.", "The undoped values hang on the overlap, and the coefficient above all on the assumption that electrons and holes have the same relaxation time. At 600 and 900 K the two sets disagree even in its sign, so the bands alone don't settle it.", "The highest power factor is sought among the dopings of 10¹⁷ to 10²¹ per cm³ that give the coefficient the carriers' own sign, and leave the Fermi level within 0.5 eV of the overlap. At 300, 600 and 900 K its coefficient is under 100 μV/K in size, so the carriers' own conduction of heat would leave a poor thermoelectric.", "The remaining notes are on the crystal's structure and ground state.", "The crystal's relaxation began in space group P6_3mc with 6 atoms in the primitive cell, and ended within 0.03 Å of the higher symmetry of space group P6_3/mmc.", "r²SCAN puts ytterbium's filled 4f states too high, which often closes a gap. In that functional the crystal's electrons nearly fill whole bands, so the real one may well be a semiconductor.", "Spin–orbit coupling takes the ground state's density of states at the Fermi level from 0.25 to 1.56 per eV per atom. So large a change may come from a sharp peak, and is then unreliable."]}, "run_times": {"this_property": ["r²SCAN+SOC single point with band energies, 14 runs (6 atoms, 600 k-points): from 18 s (bands at 12 k-points) to 44 s (bands at 119 k-points) on 16 vCPUs (AMD EPYC), summing to 7.1 min.", "Gaussian-process model of a hybrid's correction to the bands, 5 runs: 2 to 7 s each on 4 vCPUs (AMD EPYC), summing to 15 s.", "HSE06+SOC single point with band energies, 4 runs (6 atoms, 48 k-points, light settings): from 6.9 min (bands at 12 k-points) to 9.6 min (bands at 18 k-points) on 16 vCPUs (AMD EPYC), summing to 31 min.", "BoltzTraP2, band interpolation and Boltzmann transport (6 atoms, 12 bands, 653 irreducible k-points): 34 s on 4 vCPUs (AMD EPYC).", "BoltzTraP2, band interpolation and search for valleys (6 atoms, 12 bands, 653 irreducible k-points): 24 s on 4 vCPUs (AMD EPYC).", "Together these used 10 vCPU-hours."]}}